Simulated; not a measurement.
{"formula": "CsAgZnCl4", "space_group": "P2_1/m", "property": "effective masses", "method": {"name": "r²SCAN+rVV10 without spin–orbit coupling or phonons, as the bare bands' conductivity masses, averaged over each edge's carriers at 300 K", "program": "The DFT code and BoltzTraP2 26.3.1", "known_error": "In our tests against HSE06 with spin–orbit coupling, r²SCAN's mean masses were 8% off for the electrons of 12 semiconductors and 13% off for the holes of nine, which were mostly too light."}, "notes": ["A carrier's mass is the harmonic mean over directions.", "The distance to the next band is the least at one k-point, among the states within 0.1 eV of the edge.", "Values are capped at 50 mₑ. A heavier mass is only rough, and the interpolation's noise can make it far too light.", "Coordinates of k are in the reciprocal axes of the conventional cell.", "The remaining notes are on the crystal's structure and ground state.", "r²SCAN+rVV10 puts Cu's and Ag's filled d levels too high, so such a compound's gap is typically 1 to 2 eV too narrow, and can close."], "structure": {"cell": {"a": 5.999, "b": 7.106, "c": 9.524, "beta": 111.19}, "sites": [["Cs", "2e", 0.1739, 0.25, 0.4072], ["Ag", "2e", 0.3518, 0.25, 0.9863], ["Zn", "2e", 0.6709, 0.25, 0.8047], ["Cl", "2e", 0.7953, 0.25, 0.6099], ["Cl", "2e", 0.9577, 0.25, 0.0324], ["Cl", "4f", 0.418, -0.0001, 0.7827]], "relaxed_in": "r²SCAN+rVV10", "starting_structure": "a calculated one from the Alexandria database"}, "values": {"electron_mass_mₑ": 0.43, "electron_masses_by_direction_mₑ": {"along b": 0.41, "at 17° from a": 0.42, "at 17° from the normal to the ab plane": 0.47}, "electron_density_of_states_mass_mₑ": 0.42, "effective_density_of_conduction_states_at_300_K_per_cm3": 6.8e+18, "conduction_bottom_at": "Γ", "distance_to_the_next_conduction_band_eV": 1.12, "hole_mass_mₑ": 2.9, "hole_masses_by_direction_mₑ": {"along b": 0.98, "at 21° from a": "over 50", "at 5° from [101]": "over 50"}, "hole_density_of_states_mass_mₑ": 8.6, "effective_density_of_valence_states_at_300_K_per_cm3": 6.3e+20, "valence_top_at": "zone-boundary point k = (0, 0, 0.5)", "distance_to_the_next_valence_band_eV": 0.05}, "ground_state": {"method": "r²SCAN+rVV10", "program": "dft", "energy_above_hull_meV_per_atom": 19, "magnetic_order": "none"}, "notes_on_the_results": {"notes": ["Holes, whose edge lies at the zone-boundary point k = (0, 0, 0.5): 0.98 mₑ along b, 100 at 21° from a and 190 at 5° from [101], with a harmonic mean of 2.89. Their density-of-states mass, with all bands and valleys, is 8.55 mₑ. At the edge's own wavevector, the next band lies 0.18 eV lower. Among the states within 0.1 eV of the edge, that vertical distance falls to about 0.05 eV."]}, "run_times": {"this_property": ["r²SCAN+rVV10 single point with band energies, 6 runs (14 atoms, 24 k-points): from 9 s (bands at 48 k-points) to 43 s (bands at 292 k-points) on 16 vCPUs, summing to 1.7 min.", "BoltzTraP2, band interpolation and Boltzmann transport (14 atoms, 5 bands, 604 irreducible k-points): 20 s on 4 vCPUs (AMD EPYC).", "Together these used 29 vCPU-minutes."]}}